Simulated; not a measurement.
{"formula": "LaCuOSe", "space_group": "P4/nmm", "property": "effective masses", "method": {"name": "r²SCAN without spin–orbit coupling or phonons, as the bare bands' conductivity masses, averaged over each edge's carriers at 300 K", "program": "The DFT code and BoltzTraP2 26.3.1", "known_error": "In our tests against HSE06 with spin–orbit coupling, r²SCAN's mean masses were 8% off for the electrons of 12 semiconductors and 13% off for the holes of nine, which were mostly too light."}, "notes": ["A carrier's mass is the harmonic mean over directions.", "The distance to the next band is the least at one k-point, among the states within 0.1 eV of the edge.", "The remaining notes are on the crystal's structure and ground state.", "r²SCAN puts Cu's and Ag's filled d levels too high, so such a compound's gap is typically 0.6 to 1.1 eV too narrow, and can close."], "structure": {"origin_choice": 2, "cell": {"a": 4.057, "c": 8.819}, "sites": [["La", "2c", 0.25, 0.25, 0.3597], ["Cu", "2a", 0.75, 0.25, 0], ["O", "2b", 0.75, 0.25, 0.5], ["Se", "2c", 0.25, 0.25, 0.8331]], "relaxed_in": "r²SCAN", "starting_structure": "a measured one from the Crystallography Open Database"}, "values": {"electron_mass_mₑ": 0.61, "electron_masses_by_direction_mₑ": {"in the ab plane": 0.43, "along c": 3.7}, "electron_density_of_states_mass_mₑ": 0.83, "effective_density_of_conduction_states_at_300_K_per_cm3": 1.9e+19, "conduction_bottom_at": "Γ", "distance_to_the_next_conduction_band_eV": 0.22, "hole_mass_mₑ": 0.87, "hole_masses_by_direction_mₑ": {"in the ab plane": 0.64, "along c": 3.3}, "hole_density_of_states_mass_mₑ": 2.0, "effective_density_of_valence_states_at_300_K_per_cm3": 7.1e+19, "valence_top_at": "Γ", "distance_to_the_next_valence_band_eV": 0.0}, "measured": ["Measured on LaCuOSe (P4/nmm): hole mass 1.6 m_e (1.7e+21 carriers per cm³, 298 K, Mg-doped, degenerate p-type, epitaxial film, free-carrier absorption).", "Measured on LaCuOSe (P4/nmm): hole mass 1.6 m_e (film, 1.7e+21 carriers per cm³, Mg-doped, degenerate, Drude analysis with Hall data, free-carrier absorption)."], "ground_state": {"method": "r²SCAN", "program": "dft", "energy_above_hull_meV_per_atom": 0, "magnetic_order": "none"}, "notes_on_the_results": {"notes": ["Two bands meet at the valence top."]}, "run_times": {"this_property": ["r²SCAN single point with band energies, 5 runs (8 atoms, 64 k-points): from 4 s (bands at 1 k-point) to 16 s (bands at 186 k-points) on 4 vCPUs (AMD EPYC), summing to 52 s.", "r²SCAN single point with band energies, 2 runs (8 atoms, 64 k-points, bands at 320 k-points): 8 to 12 s each on 16 vCPUs.", "BoltzTraP2, band interpolation and Boltzmann transport (8 atoms, 4 bands, 471 irreducible k-points): 15 s on 4 vCPUs (AMD EPYC).", "Together these used 9.8 vCPU-minutes."]}}